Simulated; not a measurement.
{"formula": "MgAlCrS4", "space_group": "Imma", "property": "relaxed structure and formation energy", "method": {"name": "r²SCAN", "program": "dft", "known_error": "On compounds other than oxides and halides in our tests, it missed measured formation enthalpies by 0.06 eV per atom and volumes by 1.6% on average. Its competing phases and elements may have used any of our builds. Put on one zero, their energies agreed within 0.13 meV per atom in nine of ten, but about one magnetic run in fifty ended in another state."}, "notes": ["A learned potential took the relaxation's first steps, and DFT finished it. No distortion of lower symmetry was looked for, except any that an order of spins or orbitals brings, so the crystal may be unstable against one.", "The hull is built from a list of measured and predicted phases of these elements, in the same method. Most of those were relaxed by a learned potential and then loosely by DFT, which in a few left the potential's cell as it was.", "In our tests the cohesive energies of 22 transition metals missed by 0.4 eV per atom on average, and a compound carries its elements' errors in proportion.", "A label such as S1 counts that element's sites, in the structure's order.", "Our list of phases has no other structure of this formula, so none was compared.", "The relaxed crystal is itself among the listed phases, one from the Materials Project.", "Its gap is called direct or indirect in the zone of the magnetic cell, which is twice as large as the crystal's primitive cell and folds its bands.", "r²SCAN can choose the wrong magnetic order, or give one to a crystal that really has none."], "caution": "Some of these results are doubtful; see the notes after them.", "structure": {"cell": {"a": 7.168, "b": 7.218, "c": 10.189}, "sites": [["Mg", "4e", 0, 0.25, 0.6266], ["Al", "4c", 0.25, 0.25, 0.25], ["Cr", "4a", 0, 0, 0], ["S", "8h", 0, 0.0246, 0.2379], ["S", "8i", 0.2263, 0.25, 0.013]], "relaxed_in": "r²SCAN", "before_relaxation": {"source": "a calculated one from the Materials Project", "space_group": "Imma", "cell": {"a": 7.209, "b": 7.26, "c": 10.232}, "sites": [["Mg", "4e", 0, 0.25, 0.626], ["Al", "4c", 0.25, 0.25, 0.25], ["Cr", "4a", 0, 0, 0], ["S", "8h", 0, 0.0245, 0.2374], ["S", "8i", 0.224, 0.25, 0.013]]}}, "values": {"formation_energy_eV_per_atom": -1.319, "energy_above_hull_meV_per_atom": 5, "cohesive_energy_eV_per_atom": 4.26, "band_gap_eV": 2.11, "gap_is_direct": false, "least_direct_gap_eV": 2.22, "density_g_per_cm3": 2.92, "volume_Å3_per_atom": 18.83, "magnetic_order": "antiferromagnetic", "kind_of_order_is_decided_in_this_method": true, "net_moment_μB_per_formula_unit": 0.0, "dimensions_of_bonding": 3, "is_polar": false, "nearest_neighbours_Å": {"Al–S": 2.42, "Mg–S": 2.42, "Cr–S": 2.43}, "neighbours": {"Mg": "4 S at 2.42 Å [MgS₄ tetrahedron]", "Al": "6 S at 2.42 Å [AlS₆ octahedron, angles 84 to 96°]", "Cr": "6 S at 2.43 Å [CrS₆ octahedron, angles 84 to 96°]", "S1": "1 Mg at 2.42 Å, 2 Al at 2.42 Å and 1 Cr at 2.43 Å", "S2": "1 Al at 2.42 Å, 1 Mg at 2.42 Å and 2 Cr at 2.43 Å"}, "shortest_distances_of_other_pairs_Å": {"Al–Al": 3.58, "Al–Cr": 3.6, "Cr–Cr": 3.61}, "lowest_mixture_of_other_formulas": [{"formula": "MgAl2S4", "space_group": "Pnma", "share_of_atoms": 0.5, "formation_energy_eV_per_atom": -1.401, "structure_is_from": "the Materials Project"}, {"formula": "MgCr2S4", "space_group": "Fd-3m", "share_of_atoms": 0.5, "formation_energy_eV_per_atom": -1.248, "structure_is_from": "the Materials Project"}], "energy_above_that_mixture_meV_per_atom": 5}, "notes_on_the_results": {"notes": ["Through its 4 S, Mg shares corners with 6 Al and 6 Cr. Through its 6 S, Al shares edges with 2 Al and 4 Cr, and corners with 6 Mg. Through its 6 S, Cr shares edges with 4 Al and 2 Cr, and corners with 6 Mg.", "The formation energy is relative to hcp Mg, fcc Al, antiferromagnetic bcc Cr and orthorhombic S₈.", "Without a U, the gap in r²SCAN of a compound with moments on an open d shell can be several times too narrow."]}, "run_times": {"relaxation_and_ground_state": ["The learned potential PET-OMat, first guess at the structure, which DFT may not use (14 atoms): 8 s on 4 vCPUs (Intel Xeon).", "r²SCAN single point, 8 runs: from 9 s (14 atoms, 48 k-points, light settings) to 20 s (14 atoms, 48 k-points, spin-polarised) on 4 vCPUs (AMD EPYC), summing to 2.0 min.", "r²SCAN single point, 7 runs (spin-polarised): from 8 s (28 atoms, 24 k-points, light settings) to 17 s (28 atoms, 72 k-points) on 16 vCPUs (AMD EPYC), summing to 79 s.", "r²SCAN relaxation (14 atoms, 48 k-points, spin-polarised, 5 steps): 11 s on 16 vCPUs (AMD EPYC).", "r²SCAN single point with band energies, 3 runs (28 atoms, 72 k-points, spin-polarised): from 20 s (bands at 7 k-points) to 24 s (bands at 42 k-points) on 16 vCPUs (AMD EPYC), summing to 66 s.", "Together these used 50 vCPU-minutes."]}}